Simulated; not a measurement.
{"formula": "V6PtGe", "space_group": "Pm-3", "property": "plasma frequency and Fermi velocity", "method": {"name": "r²SCAN", "program": "The DFT code and BoltzTraP2 26.3.1", "known_error": "In our tests on 28 metals, its plasma frequencies missed the measured ones by 13% in the median and were mostly too high, most of all in the magnets Fe and FeSn, at 1.7 and 2.6 times the measured."}, "notes": ["BoltzTraP2 interpolated the bands from 2300 irreducible k-points. The sums over the Fermi surface are at 300 K, without spin–orbit coupling, averaged over magnetic domains. The plasma frequency is Drude's, unscreened. All electrons are taken to have one mean free path λ, which isn't calculated. Correlations that make electrons heavier are left out.", "These are the figures of the magnetic order that is given, and can change much with that order."], "caution": "The crystal's structure or ground state is in some doubt; see the notes after the results.", "structure": {"cell": {"a": 4.774}, "sites": [["V", "6f", 0.2498, 0, 0.5], ["Pt", "1a", 0, 0, 0], ["Ge", "1b", 0.5, 0.5, 0.5]], "relaxed_in": "r²SCAN", "starting_structure": "a calculated one, made by putting other elements into a structure from the Materials Project or the Crystallography Open Database and relaxing it with the learned potential PET-OMat"}, "values": {"plasma_frequency_eV": 1.76, "rms_fermi_velocity_1e5_m_per_s": 1.25, "resistivity_times_mean_free_path_1e-16_ohm_m2": 22.5}, "ground_state": {"method": "r²SCAN", "program": "dft", "energy_above_hull_meV_per_atom": 17, "magnetic_order": "antiferromagnetic", "kind_of_order_is_decided_in_this_method": false}, "notes_on_the_results": {"notes": ["On their own k-mesh, these sums have 1.03 states per eV and atom at the Fermi level.", "The remaining notes are on the crystal's structure and ground state.", "The magnetic order is undecided, since the lowest states are too close to rank with confidence. DFT often gives a metal weak moments that the real one lacks, so this one's may not be real.", "In its magnetic order, a distortion strains the crystal by up to 0.3% and shifts atoms by up to 0.01 Å, which is averaged out in the structure that is given."]}, "run_times": {"this_property": ["r²SCAN single point with band energies, 10 runs (8 atoms, 864 k-points, spin-polarised): from 38 s (bands at 446 k-points) to 67 s (bands at 766 k-points) on 16 vCPUs (AMD EPYC), summing to 8.1 min.", "BoltzTraP2, band interpolation and Boltzmann transport, 4 runs (8 atoms, 12 bands): from 9 s (120 irreducible k-points) to 43 s (2,300 irreducible k-points) on 4 vCPUs (AMD EPYC), summing to 74 s.", "Together these used 2.2 vCPU-hours."]}}